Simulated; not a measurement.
{"material": "amorphous SiO₂/largely crystalline HfO₂ with an oxide layer of 50% Nb and 50% W", "family": "dipole layers between amorphous silica and largely crystalline hafnia", "design": {"dopant": "W", "codopant": "Nb", "share": 50}, "added_cations_1e14_per_cm2": {"Nb": 3.63, "W": 3.63}, "method": "Learned potentials made this structure. NEP89 quenched the two films, and PET-MAD relaxed them, and then, with every mass set to 25 u, melted the middle of the stack at 5000 K, held it at 3200 K for 4.5 ps, cooled it to 1400 K in 9 ps and then to 100 K, and relaxed it. r²SCAN at 500 eV (PAW, Γ point, dipole correction) then relaxed it for up to 12 steps, towards 0.12 eV/Å. Atoms tagged 0 stayed where the potentials put them, and those tagged 2 moved as one body. The undoped stacks' and crystalline oxides' values were calculated beforehand in the DFT code, with the same PAW files. A threshold shift is the vacuum step of a blank, which is the same stack with a layer of HfO₂, less this stack's.", "check_against_measurements": "This method missed its check: for six elements, differences between mean shifts were 0.32 V off, where 0.25 was allowed and predicting no change gives 0.44. That supports a large change's direction, and not its size. The other quantities are unchecked. No measured shift was compared for Nb. No measured shift was compared for W.", "limits": "There is no silicon channel, gate metal or fixed charge, and the layer was put at the interface by hand. The potentials have no explicit long-range electrostatics. PET-MAD's energies favour large dipoles more than r²SCAN's do, so it probably exaggerates differences between layers. The slab's free faces can set its gap. The melt's height is fixed by an assumed volume for each oxide, which the added thickness mostly repeats.", "note": "This is one small glass. Its step scatters from glass to glass by 0.6 to 1.2 V, depending on the layer, so only the mean of many is a prediction. A state's shares are as the DFT code divides it among the atoms, and another division would give other shares.", "zero_of_the_shifts": "The blank only adds HfO₂ to HfO₂, which should shift nothing, yet its vacuum step lies 0.26 ± 0.05 V from that of the stack with no layer, for an unknown cause. So the zero of these shifts is unsure by about that much, and those from the blank were mostly more negative than the measured ones. This layer's mean shift is negative from the blank and positive from the stack with no layer, so the calculation doesn't show which way it moves a threshold.", "threshold_shift_of_all_cells_V": {"mean": -0.251, "standard_error": 0.067, "cells": 125, "mean_from_the_stack_with_no_layer": 0.015}, "r2SCAN": {"vacuum_step_hafnia_less_silica_eV": -1.99, "slab_gap_eV": 3.064, "highest_filled_state_shares": {"O": 0.94, "Si": 0.02, "Hf": 0.0, "Nb": 0.03, "W": 0.0}, "lowest_empty_state_shares": {"O": 0.34, "Si": 0.01, "Hf": 0.03, "Nb": 0.35, "W": 0.28}, "threshold_shift_V": 0.431, "largest_force_left_eV_per_angstrom": 0.109, "dopants": {"Nb": {"effective_coordination_number": 4.66, "oxygen_bond_angstrom": 1.923, "share_of_its_oxygens_on_Si": 0.35, "share_of_its_oxygens_on_Hf": 0.45}, "W": {"effective_coordination_number": 3.96, "oxygen_bond_angstrom": 1.812, "share_of_its_oxygens_on_Si": 0.0, "share_of_its_oxygens_on_Hf": 0.5}}, "Si_O_Si_bridges": 44, "oxygens_on_one_Si": 8, "O_O_bonds": 0}, "structure_from_the_learned_potentials": {"cell_angstrom": [10.5, 10.5, 30.0], "elements": "O O Si O O O O Si Si O O Si O O O Si O O Si Si Si O O Si O O O Si O O Si Si O O O O O Si Si O O O Si Si O O Si O O Si O O O O O O O O O Si O Si Si O O O O Si Si O O Si O Hf O Hf O Hf Hf O O Hf Hf O O O O Hf O O O O O O O Hf O Hf O Hf O Hf O O Hf O O Hf O O O Hf O Hf O O O O O Hf O O O Hf O O O O Hf Hf O Hf Hf Hf O O O Hf O O O O O Hf O O O O O Nb O Nb O O W O W O O W O O O O O W Nb O O O O Nb O O", "tags": "011101000101001110010010000011001100010010101110111010100001101011110111112211121121222211222112111112122111222222221111121112121221121222211222111111111111111111111111111111", "positions_angstrom": [[2.293, 9.936, 7.028], [7.621, 0.599, 9.932], [3.853, 8.981, 13.874], [2.823, 5.469, 10.652], [10.026, 10.475, 7.233], [1.739, 5.858, 13.08], [7.614, 9.796, 5.924], [3.198, 8.731, 6.434], [0.568, 2.601, 8.501], [3.909, 1.438, 12.288], [9.346, 1.275, 5.136], [3.709, 0.115, 11.386], [1.461, 1.271, 8.509], [9.196, 4.045, 5.268], [5.893, 3.158, 11.82], [6.979, 6.239, 9.541], [6.474, 2.158, 17.749], [6.15, 9.936, 8.08], [1.002, 10.329, 7.928], [7.341, 3.803, 11.57], [3.392, 6.002, 7.31], [3.493, 7.612, 7.586], [7.82, 4.569, 12.935], [0.441, 7.893, 5.633], [5.853, 1.203, 6.118], [0.282, 7.858, 7.275], [1.754, 5.787, 7.376], [6.083, 5.442, 6.575], [9.594, 6.154, 11.916], [4.768, 0.222, 10.15], [0.398, 6.431, 8.085], [9.341, 2.633, 6.057], [7.306, 4.772, 10.235], [3.756, 3.053, 10.281], [2.081, 8.043, 5.361], [0.166, 2.857, 6.959], [4.703, 9.292, 5.952], [2.962, 4.264, 9.574], [6.062, 10.117, 6.463], [10.09, 9.16, 5.052], [3.582, 4.06, 12.714], [6.029, 2.026, 8.579], [3.156, 5.567, 12.256], [9.2, 10.286, 5.828], [0.778, 9.409, 9.221], [1.468, 3.772, 9.146], [0.61, 9.848, 10.758], [9.614, 5.577, 7.49], [1.498, 0.653, 16.242], [4.303, 2.935, 11.817], [9.682, 2.357, 9.29], [6.267, 6.156, 8.018], [4.252, 6.662, 12.586], [4.55, 5.86, 6.109], [2.105, 10.343, 11.189], [10.116, 6.56, 5.121], [7.469, 5.895, 5.802], [5.995, 3.833, 6.579], [8.076, 2.392, 7.037], [6.129, 0.545, 9.278], [4.062, 9.268, 12.272], [9.087, 5.544, 5.913], [8.903, 1.481, 10.41], [3.85, 4.76, 8.279], [6.63, 9.351, 11.784], [2.595, 8.038, 14.186], [5.925, 6.971, 10.505], [9.76, 7.144, 10.655], [6.465, 2.39, 7.061], [8.387, 2.589, 11.452], [0.404, 6.555, 9.661], [8.567, 5.975, 13.157], [6.265, 4.598, 21.296], [8.122, 0.693, 20.776], [4.543, 0.487, 22.938], [8.035, 1.749, 24.517], [4.672, 6.347, 15.995], [1.084, 6.002, 20.842], [5.471, 9.726, 15.941], [6.281, 2.9, 24.946], [5.835, 4.553, 17.65], [6.319, 8.514, 19.558], [9.781, 4.335, 23.415], [9.765, 1.936, 21.036], [4.542, 5.737, 22.933], [9.788, 0.459, 24.892], [1.032, 0.493, 22.934], [4.537, 6.997, 24.515], [7.997, 4.316, 19.52], [4.498, 9.546, 19.439], [9.791, 8.15, 24.944], [8.038, 8.465, 23.131], [4.54, 8.464, 23.126], [6.286, 9.861, 21.262], [3.838, 10.246, 14.824], [4.536, 1.749, 24.517], [3.117, 3.197, 17.627], [4.574, 5.963, 20.854], [4.387, 4.398, 19.615], [6.188, 3.4, 19.535], [0.816, 9.925, 19.084], [1.033, 1.75, 24.516], [4.433, 1.999, 19.319], [1.032, 3.217, 23.125], [1.034, 7.0, 24.511], [2.636, 9.902, 21.139], [0.968, 7.403, 19.397], [9.921, 3.459, 19.498], [6.292, 0.459, 24.889], [4.535, 3.211, 23.123], [2.784, 5.707, 24.877], [9.788, 9.587, 23.418], [8.031, 5.743, 22.934], [2.784, 4.33, 23.412], [8.032, 3.216, 23.127], [1.026, 5.74, 22.931], [7.586, 6.303, 16.433], [2.728, 4.616, 21.332], [6.257, 7.152, 21.109], [9.659, 8.416, 19.568], [6.08, 8.397, 17.338], [2.785, 8.147, 24.943], [1.087, 2.154, 19.242], [4.564, 0.6, 20.79], [7.963, 7.189, 19.239], [6.286, 5.708, 24.89], [2.961, 7.163, 20.775], [6.285, 8.149, 24.948], [2.561, 8.686, 19.415], [6.291, 9.583, 23.42], [8.043, 0.492, 22.936], [0.949, 0.76, 20.767], [8.003, 5.903, 20.839], [6.284, 4.334, 23.417], [1.039, 6.226, 15.984], [9.783, 2.901, 24.944], [2.785, 0.458, 24.885], [8.037, 6.997, 24.519], [2.784, 2.899, 24.942], [2.284, 8.788, 17.36], [9.812, 9.836, 21.217], [1.037, 8.467, 23.121], [9.782, 5.709, 24.887], [2.788, 9.583, 23.418], [5.358, 8.424, 14.287], [5.063, 6.816, 18.903], [1.233, 4.583, 19.387], [8.864, 2.557, 16.132], [9.836, 7.875, 17.483], [9.506, 6.248, 16.646], [9.544, 6.214, 14.478], [1.044, 7.021, 14.386], [9.541, 0.021, 17.051], [10.04, 0.518, 11.054], [4.63, 2.33, 17.063], [4.831, 2.728, 15.424], [5.854, 6.318, 17.201], [9.877, 4.613, 21.21], [7.976, 9.764, 19.317], [8.221, 1.307, 17.069], [4.401, 0.554, 17.084], [9.709, 7.09, 21.096], [8.39, 7.128, 9.739], [0.39, 8.821, 15.199], [7.065, 0.376, 15.929], [0.799, 9.704, 16.746], [2.737, 3.261, 19.687], [6.438, 1.826, 20.792], [7.451, 7.111, 13.146], [8.656, 1.82, 18.855], [2.751, 1.917, 21.086], [5.945, 7.843, 12.237], [9.737, 4.864, 17.733], [10.418, 8.481, 11.37]]}, "structure_after_r2SCAN": {"cell_angstrom": [10.5, 10.5, 30.0], "elements": "O O Si O O O O Si Si O O Si O O O Si O O Si Si Si O O Si O O O Si O O Si Si O O O O O Si Si O O O Si Si O O Si O O Si O O O O O O O O O Si O Si Si O O O O Si Si O O Si O Hf O Hf O Hf Hf O O Hf Hf O O O O Hf O O O O O O O Hf O Hf O Hf O Hf O O Hf O O Hf O O O Hf O Hf O O O O O Hf O O O Hf O O O O Hf Hf O Hf Hf Hf O O O Hf O O O O O Hf O O O O O Nb O Nb O O W O W O O W O O O O O W Nb O O O O Nb O O", "tags": "011101000101001110010010000011001100010010101110111010100001101011110111112211121121222211222112111112122111222222221111121112121221121222211222111111111111111111111111111111", "positions_angstrom": [[2.293, 9.936, 7.028], [7.6, 0.596, 9.943], [3.694, 8.9, 13.824], [2.788, 5.448, 10.658], [10.026, 10.475, 7.233], [1.669, 5.752, 13.104], [7.614, 9.796, 5.924], [3.198, 8.731, 6.434], [0.568, 2.601, 8.501], [3.885, 1.415, 12.278], [9.346, 1.275, 5.136], [3.669, 0.104, 11.366], [1.461, 1.271, 8.509], [9.196, 4.045, 5.268], [5.87, 3.093, 11.766], [6.954, 6.234, 9.54], [6.22, 2.108, 17.722], [6.15, 9.936, 8.08], [1.002, 10.329, 7.928], [7.299, 3.778, 11.53], [3.392, 6.002, 7.31], [3.493, 7.612, 7.586], [7.718, 4.568, 12.897], [0.441, 7.893, 5.633], [5.853, 1.203, 6.118], [0.282, 7.858, 7.275], [1.754, 5.787, 7.376], [6.083, 5.442, 6.575], [9.546, 6.179, 11.938], [4.739, 0.214, 10.136], [0.398, 6.431, 8.085], [9.341, 2.633, 6.057], [7.276, 4.758, 10.21], [3.722, 3.038, 10.27], [2.081, 8.043, 5.361], [0.166, 2.857, 6.959], [4.703, 9.292, 5.952], [2.946, 4.259, 9.566], [6.062, 10.117, 6.463], [10.09, 9.16, 5.052], [3.587, 4.038, 12.708], [6.029, 2.026, 8.579], [3.092, 5.527, 12.268], [9.2, 10.286, 5.828], [0.768, 9.407, 9.218], [1.452, 3.782, 9.137], [0.581, 9.847, 10.75], [9.614, 5.577, 7.49], [1.26, 0.576, 16.17], [4.277, 2.906, 11.797], [9.683, 2.342, 9.288], [6.267, 6.156, 8.018], [4.146, 6.667, 12.589], [4.55, 5.86, 6.109], [2.061, 10.371, 11.179], [10.116, 6.56, 5.121], [7.469, 5.895, 5.802], [5.995, 3.833, 6.579], [8.076, 2.392, 7.037], [6.112, 0.544, 9.277], [3.968, 9.231, 12.235], [9.087, 5.544, 5.913], [8.886, 1.479, 10.402], [3.85, 4.76, 8.279], [6.524, 9.374, 11.786], [2.414, 7.984, 14.141], [5.889, 6.954, 10.508], [9.73, 7.143, 10.65], [6.465, 2.39, 7.061], [8.382, 2.599, 11.438], [0.374, 6.542, 9.666], [8.448, 5.975, 13.116], [5.982, 4.552, 21.27], [7.838, 0.642, 20.75], [4.248, 0.446, 22.912], [7.74, 1.708, 24.491], [4.422, 6.286, 15.946], [0.799, 5.953, 20.814], [5.211, 9.668, 15.949], [5.986, 2.859, 24.92], [5.49, 4.453, 17.605], [6.034, 8.454, 19.527], [9.486, 4.294, 23.389], [9.477, 1.888, 21.022], [4.247, 5.696, 22.907], [9.493, 0.417, 24.866], [0.736, 0.451, 22.908], [4.242, 6.955, 24.488], [7.708, 4.277, 19.484], [4.215, 9.495, 19.409], [9.495, 8.109, 24.918], [7.743, 8.424, 23.105], [4.245, 8.423, 23.1], [6.002, 9.812, 21.234], [3.623, 10.174, 14.77], [4.241, 1.708, 24.491], [2.834, 3.14, 17.615], [4.291, 5.913, 20.828], [4.11, 4.337, 19.609], [5.908, 3.345, 19.514], [0.545, 9.874, 19.059], [0.737, 1.709, 24.49], [4.16, 1.942, 19.291], [0.737, 3.175, 23.099], [0.739, 6.959, 24.485], [2.35, 9.854, 21.119], [0.682, 7.358, 19.388], [9.636, 3.417, 19.472], [5.996, 0.418, 24.863], [4.24, 3.17, 23.096], [2.489, 5.666, 24.851], [9.493, 9.546, 23.392], [7.736, 5.701, 22.908], [2.488, 4.289, 23.386], [7.737, 3.174, 23.101], [0.731, 5.699, 22.905], [7.338, 6.196, 16.439], [2.438, 4.56, 21.305], [5.969, 7.111, 21.093], [9.375, 8.364, 19.531], [5.798, 8.302, 17.317], [2.49, 8.106, 24.917], [0.797, 2.102, 19.22], [4.286, 0.546, 20.757], [7.68, 7.147, 19.22], [5.99, 5.666, 24.864], [2.681, 7.104, 20.742], [5.99, 8.108, 24.922], [2.276, 8.636, 19.397], [5.996, 9.541, 23.394], [7.748, 0.451, 22.91], [0.658, 0.711, 20.737], [7.713, 5.863, 20.812], [5.988, 4.293, 23.391], [0.856, 6.169, 15.964], [9.488, 2.86, 24.918], [2.49, 0.417, 24.859], [7.742, 6.956, 24.492], [2.489, 2.858, 24.916], [2.049, 8.74, 17.35], [9.517, 9.787, 21.184], [0.742, 8.426, 23.094], [9.486, 5.667, 24.861], [2.493, 9.542, 23.392], [5.203, 8.385, 14.288], [4.822, 6.715, 18.881], [0.95, 4.533, 19.367], [8.611, 2.47, 16.107], [9.575, 7.786, 17.453], [9.279, 6.174, 16.6], [9.365, 6.139, 14.48], [0.888, 6.929, 14.353], [9.313, -0.048, 17.05], [10.001, 0.501, 11.06], [4.382, 2.331, 17.023], [4.567, 2.717, 15.382], [5.59, 6.229, 17.163], [9.584, 4.568, 21.182], [7.678, 9.725, 19.275], [7.976, 1.229, 17.061], [4.167, 0.551, 17.033], [9.417, 7.044, 21.067], [8.355, 7.129, 9.752], [0.173, 8.731, 15.172], [6.829, 0.279, 15.948], [0.563, 9.638, 16.704], [2.457, 3.205, 19.648], [6.158, 1.774, 20.771], [7.359, 7.129, 13.111], [8.385, 1.766, 18.841], [2.472, 1.869, 21.05], [5.844, 7.857, 12.212], [9.498, 4.797, 17.698], [10.399, 8.474, 11.36]]}, "run_times": ["melt and quench of 2 cells with the learned potential PET-MAD, 64 runs (174 atoms): 2,181 to 5,642 s each on 4 vCPUs (AMD EPYC, Intel Xeon).", "r²SCAN relaxation, 128 runs (174 atoms): 111 to 949 s each on 16 vCPUs (AMD EPYC, Intel Xeon).", "HSE06 single point, 4 runs (174 atoms): 442 to 530 s each on 16 vCPUs (AMD EPYC)."]}